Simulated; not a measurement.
{"formula": "K2BaGeSe4", "space_group": "I-42m", "property": "refractive index and optical absorption", "method": {"name": "r²SCAN+rVV10 by independent particles, moved to HSE06's gap, without excitons, local fields, phonons or spin–orbit coupling", "program": "dft", "known_error": "In our tests on 54 crystals with direct gaps over 1.2 eV, it missed the refractive index measured below the gap by 3% on average, while Abbe numbers were about a quarter too high, and absorption near the edge was often only half the measured."}, "notes": ["The onsets share the error of HSE06's gap. In our tests on 150 semiconductors to which it gave 1 to 4 eV, HSE06 missed the measured gap by 0.3 eV on average, and was up to about 1 eV too narrow in ionic ones.", "Coordinates of k are in the reciprocal axes of the conventional cell.", "The remaining notes are on the crystal's structure and ground state.", "The gap in r²SCAN+rVV10 is typically 20 to 30% too narrow, by our tests."], "structure": {"cell": {"a": 7.823, "c": 7.757}, "sites": [["K", "4c", 0, 0.5, 0], ["Ba", "2a", 0, 0, 0], ["Ge", "2b", 0, 0, 0.5], ["Se", "8i", 0.1777, 0.1777, 0.3237]], "relaxed_in": "r²SCAN+rVV10", "starting_structure": "a calculated one, made by putting other elements into a structure from the Materials Project or the Crystallography Open Database and relaxing it with the learned potential PET-OMat"}, "values": {"refractive_index_at_long_wavelengths": 2.24, "electronic_permittivity": 5.03, "refractive_index_at_589_nm": 2.38, "refractive_index_at_589_nm_by_polarisation": {"across c": 2.36, "along c": 2.42}, "birefringence_at_long_wavelengths": 0.057, "birefringence_at_589_nm": 0.068, "abbe_number": null, "onset_of_direct_absorption_at_1_per_μm_eV": 3.16, "onset_above_band_gap_eV": 0.47, "onset_of_direct_absorption_at_10_per_μm_eV": 3.5, "direct_absorption_at_589_nm_per_μm": 0, "efficiency_of_an_ideal_solar_cell_0.5_μm_thick_by_direct_absorption_percent": 2.8}, "ground_state": {"method": "r²SCAN+rVV10", "program": "dft", "energy_above_hull_meV_per_atom": 28, "magnetic_order": "none"}, "notes_on_the_results": {"notes": ["Every transition is moved up by 0.62 eV, which makes the least direct gap 2.69 eV, as in HSE06. That is also its band gap.", "The transition across r²SCAN+rVV10's least direct gap, at the zone-boundary point k = (1, 0, 0), is forbidden or nearly so: its Kane energy 2|p|²/m is under 0.01 eV. The first transition at that point whose mean Kane energy is 1 eV or more lies 1.85 eV higher.", "Direct absorption that is under 1 per μm, but can still matter in a thick piece, begins at the least direct gap of 2.69 eV.", "Some polarisation reaches 1 per μm at 3.11 eV, and at 3.24 eV all of them do, a spread of 0.13 eV. By axis, it is first reached at 3.24 eV across c and 3.11 eV along c.", "Up to 10 eV, the mean ε₂, smoothed by 0.1 eV, has peaks of 6.0 at 3.8 eV and 12 at 6.0 eV.", "The mean index rises by 0.1254 from 656 to 486 nm, for an Abbe number of 11.0, which doesn't count, since the crystal absorbs at or near those wavelengths.", "Sunlight (AM1.5G) offers 4.1 mA/cm² above the band gap of 2.69 eV, of which a film 500 nm thick on a mirror, with no reflection at its front, absorbs 1.3. With only the radiative loss of a perfect absorber with that gap, a film's efficiency would be 2.8%."]}, "run_times": {"this_property": ["HSE06 single point with band energies (8 atoms, 32 k-points, bands at 1 k-point): 7 s on 16 vCPUs (AMD EPYC).", "r²SCAN+rVV10 single point with independent-particle optics (8 atoms, 4×4×4 k-mesh, 101 bands, k·p interpolation between the k-points): 63 s on 4 vCPUs (Intel Xeon).", "r²SCAN+rVV10 single point with independent-particle optics (8 atoms, 4×4×4 k-mesh, 1 k-point for the optics, 21 empty bands): 30 s on 4 vCPUs (Intel Xeon).", "Together these used 8.1 vCPU-minutes."]}}